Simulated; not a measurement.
{"title": "A matched pair for the selective deposition of Ru: Ru(EtCp)(dmpd), with butanal as the inhibitor, on TiN(100) and on Si₃N₄", "precursor": "Ru(EtCp)(dmpd) [(2,4-dimethylpentadienyl)(ethylcyclopentadienyl)ruthenium]", "inhibitor": "butanal", "co-reactant": "H₂ [hydrogen]", "series": ["Selective deposition: each precursor, after butanal, on two surfaces. The first is bare TiN(100), and the second is amorphous Si₃N₄ with 4.3 NH₂ and 4.3 NH per nm²", "Selective deposition: Ru(EtCp)(dmpd) [(2,4-dimethylpentadienyl)(ethylcyclopentadienyl)ruthenium], after each inhibitor, on two surfaces. The first is bare TiN(100), and the second is amorphous Si₃N₄ with 4.3 NH₂ and 4.3 NH per nm²"], "method": "Plane-wave PAW DFT, on periodic slabs. Learned potentials quenched any glass and proposed the poses and paths, and r²SCAN+rVV10 refined the lowest, so it gives the structures, bond lengths and charges. The other functionals' energies are single points on those structures, with hybrids only where the slab has a gap. A lower pose or path may exist, and only a few sorts of first reaction were searched. On a layer those were up to three sorts at what is left of the surface, and one attack on the inhibitor.", "known_errors": "Such calculations failed our test of whether they predict a measured selectivity. A kinetic rule, which we fixed beforehand, turned their energies into a call of growth on one surface, on the other, or with no selectivity. It was right for 22 of 50 published cases (44%), where always saying “no selectivity” is right for 25. Of the 25 selective cases it got 6 and had 3 backwards, and it called 9 of the other 25 selective. Where all the functionals agreed it was right for 19 of 38. On 24 further cases it got 11, as does that same guess. This tests the slabs, the energies and that rule together, and says nothing of any one energy's accuracy. The simpler comparisons of rates that are given here weren't tested themselves, and neither they nor the methods' agreement should be read as a forecast of whether or where a film grows. Each surface is one small, ideal patch, which is taken to stay as it is. A rate is that of the most reactive site that was found, however scarce, so a face with few such sites can seem as reactive as one with many. Steps, grain boundaries, dirt, later reactions, the precursor's decomposition in the gas and the growth of nuclei are left out, so a ratio of first steps' rates isn't a film's selectivity. This method's transition states missed our check against measurements: r²SCAN+rVV10 put 18 of 19, mostly of small molecules on silicon and metals, lower against the gas than experiments do, and was off by 0.38 eV on average (76% of their mean size, or 3.7 decades in a rate at 250 °C), and rev-vdW-DF2 by 0.30 eV (59%). A second check judged r²SCAN+rVV10's mean errors by pass marks that we fixed beforehand. Its measurements are mostly of small molecules, and its desorptions mostly of weakly bound ones, near 200 K. The 55 free-energy barriers to desorption from metals were 22% off, mostly too high, which passes, but is no better than guessing one value for all (rev-vdW-DF2 was 30% off, mostly too low, and misses). Without Au and Ag r²SCAN+rVV10's error is 32%, which would miss. The 31 on bare oxides and graphite were 18% off, which passes (rev-vdW-DF2 was 29% off, and misses). The 20 prefactors of desorption were 1.5 decades off, mostly too high, which only just passes, but is no better than guessing one value for all. The 16 free-energy barriers to a first reaction on metals were 26% off, mostly too low, which misses (rev-vdW-DF2 was 26% off, mostly too low, and misses). The 14 free-energy barriers to a layer's decomposition on metals were 51% off, mostly too high, which misses, and is no better than guessing one value for all (rev-vdW-DF2 was 50% off, and misses). The worst was four times too high, in a perfect layer that left its fragments no free site, and 3 more layers gave no value. The 10 chances that a precursor reacts at a collision were 4.2 decades off, too high in 8, which misses, and is no better than guessing one value for all (rev-vdW-DF2 was 4.0 decades off, too high in 8, and misses). About half of those references are our estimates from the dose that saturates a face, whereas the calculation is for its best site. The 12 chances that H₂ or CH₄ reacts at a collision with a metal were 1.6 decades off, too high in 12, which passes (rev-vdW-DF2 was 1.0 decades off, too high in 10, and passes). The 43 full layers' densities were 27% off, which misses. On metals the outcome was right for 42 of 43 molecules that react on heating, and 18 of 27 that leave whole, which misses. Another 5 of its slowest cases hadn't ended. No rate was checked for a precursor of Mo, Ru or Hf, on a native oxide, or for any precursor on a layer. The Si₃N₄ slab isn't in its lowest form. The values here count from the slab as it was prepared, unless they say otherwise.", "definitions": "Energies are electronic ones, in eV, with no zero-point term. A binding energy, a top and a reaction energy count from the surface and the molecule apart, and are negative where they lie lower. A reaction's top is its highest saddle, or what stands in for one, and its products may lie higher still. Its barrier is that top above the whole molecule's bound state, as it's given. No barrier was searched between that state and the gas or a path's start, so the desorption barrier is taken as the binding's size. A reaction's values are those of the site where its path was followed, and its product may lie lower at another. A table of the fastest reaction's rates takes each method's own fastest at each temperature. But on a layer each reaction's way in from the gas was followed too, and gives the top where it's the harder step. A layer's loss counts from the intact layer, with any co-reactant apart. It's that of one of the better-held molecules, so a weaker one may go sooner, and the last ones later. A method that has no value for it is given r²SCAN+rVV10's in the fates. Those and the uptakes are a freshly dosed layer's, before any co-reactant. A star marks what is bound to the surface, and ·H a molecule or ligand that has taken up a hydrogen.", "rates": {"about": "Rates are by transition-state theory, from each named method's energies on r²SCAN+rVV10's structures, with a value for each temperature. The spread is the range of the methods' logarithms. rev-vdW-DF2 and optB88-vdW are close kin, so their agreement shows little. Gases are ideal, with their translation, rigid rotation, symmetry number and spin. Calculated vibrations are r²SCAN+rVV10's harmonic ones, of the whole molecule and of the surface's light atoms that it engages. A small imaginary one counts as real, and any under 50 cm⁻¹ is raised to that. Estimated vibrations come from a rule of ours, which turns a gas's rigid motions into soft vibrations and is fitted to calculated ones, so their prefactors are only typical ones. On 919 calculated states, most of them outside that fit, it misses the free energy's thermal part by 12% on average (about 13-fold in a rate at 280 °C), and by far more with bulky ligands, so it's shifted to match a like calculated state where there is one. For a bulky precursor that is bonded or reacting on an insulator's layer, that shift instead comes from fits of ours to how tightly its structure is held, made on about 4,000 calculated states. With each face left out in turn, they miss those states' thermal part by 5% on average (about threefold in a rate at 250 °C). They're less sure in the most crowded states, and at a top that is no saddle. On a conductor's layer the same fits are used, and are less sure, since they were made on insulators. They're corrected there by half of their mean miss on the clean face, for that precursor or else for others. Every site is taken to cover 0.2 nm², to match the calculated one, to ignore its neighbours and to trap each molecule that strikes it while it's empty. Desorption follows from that by detailed balance. “At once” marks a constant over kT/h, about 10¹³ s⁻¹, where this theory fails and no spread is given. A reaction's rate is how fast an unreacted site is converted for good, if that were its only reaction. A product can fall back until its by-product leaves, or until a further step uses it up, which is assumed to take a second. Only the time that a site spends unreacted is counted, so a rate can exceed that step's. A layer's group that leaves as a molecule counts as lost only once it's in the gas. An H atom that splits off an arriving molecule on a metal is assumed not to return. The rate includes the wait for a molecule, so it can't exceed the collisions, and methods that all reach that limit may still differ on the barrier. Tunnelling, other conformers and a weakly bound molecule's free gliding are left out, so the spread isn't the whole error. These are single steps on an ideal face, and not rates of growth.", "celsius": [150, 250, 350], "pressures_Pa": {"precursor": 10, "inhibitor": 100, "co-reactant": 100}}, "surfaces": {"TiN(100)": {"is": "bare TiN(100)", "work_function_eV": {"r²SCAN+rVV10": 2.79}}, "Si₃N₄": {"is": "amorphous Si₃N₄ with 4.3 NH₂ and 4.3 NH per nm²", "note": "This is one patch of 1.2 nm² of one glass, whose sites differ from each other and from other patches'. Its top has tetrahedra that share an edge, which may be unusually reactive.", "slab's_band_edges_from_the_vacuum_eV": {"r²SCAN+rVV10": {"highest_filled": -4.53, "lowest_empty": -0.76}, "HSE06-D3(BJ)": {"highest_filled": -5.15, "lowest_empty": -0.75}}}}, "precursor_on_the_clean_surfaces": {"TiN(100)": {"cell": "1.16 nm², 104 atoms before the gas, 3×3 k-points and 510 eV", "whole_molecule": {"held_by": "no bond or hydrogen bond, going by distances", "shortest_distances_Å": {"its H to the face's Ti": 2.2}, "bader_charge_of_the_bound_molecule_e": -0.08, "binding_energy_eV": {"r²SCAN+rVV10": -1.18, "rev-vdW-DF2": -0.95, "optB88-vdW": -1.2, "spread": "0.25 eV (21%)"}, "vibrations": "calculated", "desorption": {"log10_prefactor_per_second_at_250_C": 17.9, "log10_rate_constant_per_second": {"r²SCAN+rVV10": [4.9, 9.0], "rev-vdW-DF2": [7.6, 9.6, 10.9], "optB88-vdW": [4.7, 7.3, 8.9]}}}, "fastest_reaction_by_r²SCAN+rVV10_at_250_C": {"equation": "Ru(EtCp)(dmpd) → Ru(EtCp)* + dmpd*", "doubts": ["Some of these results are doubtful; see the notes after them."], "sort": "scission of its Ru–dmpd bond", "lengths_at_its_top_Å": {"Ru–C, parting": 4.51}, "bader_charge_of_the_gas's_atoms_at_its_end_e": -1.0, "reaction_energy_eV": {"r²SCAN+rVV10": -1.68, "rev-vdW-DF2": -1.23, "optB88-vdW": -1.62, "spread": "0.45 eV (27%)"}, "vibrations": "calculated", "log10_prefactor_per_second_at_250_C": 12.5, "notes_on_the_results": {"doubts": ["One of its bonds parts where no saddle was located, so its saddle is that of another stage.", "On its path the molecule comes near its periodic image, so the values include that contact.", "Its reaction energy is that of a lower form of the product, to which no way was calculated."]}}, "other_reactions": [{"equation": "Ru(EtCp)(dmpd) → C₁₄H₁₉Ru* + H*, by C–H scission, with the H going to the face's N", "r²SCAN+rVV10": {"reaction_energy_eV": -0.44}, "notes_on_the_results": {"doubts": ["At 250 °C its product mostly falls back."]}}, {"equation": "Ru(EtCp)(dmpd) → Ru(dmpd)* + EtCp*", "doubts": ["Some of these results are doubtful; see the notes after them."], "r²SCAN+rVV10": {"reaction_energy_eV": -2.13}, "notes_on_the_results": {"doubts": ["Another proposed path, which might be lower, came to nothing in DFT.", "On its path the molecule comes near its periodic image, so the values include that contact.", "Its reaction energy is that of a lower form of the product, to which no way was calculated."]}}, {"equation": "Ru(EtCp)(dmpd) → C₁₄H₁₉Ru* + H*, by C–H scission, on the face's metal atoms", "r²SCAN+rVV10": {"reaction_energy_eV": -0.71}}]}, "Si₃N₄": {"cell": "1.16 nm², 105 atoms before the gas, 1×1 k-points and 510 eV", "whole_molecule": {"held_by": "no bond or hydrogen bond, going by distances", "shortest_distances_Å": {"its C to the face's H": 2.32}, "bader_charge_of_the_bound_molecule_e": 0.0, "binding_energy_eV": {"r²SCAN+rVV10": -0.96, "rev-vdW-DF2": -0.83, "optB88-vdW": -1.12, "HSE06-D3(BJ)": -1.09, "ωB97M-V": -1.1, "spread": "0.29 eV (30%)"}, "vibrations": "calculated", "desorption": {"log10_prefactor_per_second_at_250_C": 18.1, "log10_rate_constant_per_second": {"r²SCAN+rVV10": [7.9, 9.9, 11.2], "rev-vdW-DF2": [9.5, 11.2, 12.3], "optB88-vdW": [6.1, 8.4, 9.9], "HSE06-D3(BJ)": [6.4, 8.7, 10.2], "ωB97M-V": [6.4, 10.1]}}}, "fastest_reaction_by_r²SCAN+rVV10_at_250_C": {"equation": "N–H* + Ru(EtCp)(dmpd) → N–Ru(EtCp)* + Hdmpd", "doubts": ["Its rate, and any one energy for its whole equation, let the by-product leave as the product takes its settled form, which has more bonds to the face. No barrier to that was searched for, so the rate is an upper limit.", "Some of these results are doubtful; see the notes after them."], "sort": "exchange of its dmpd with the face's N–H", "lengths_at_its_top_Å": {"N–H, parting": 1.01, "H–C, forming": 2.37, "Ru–N, forming": 3.11}, "vibrations": "calculated", "log10_prefactor_per_second_at_250_C": 13.5, "notes_on_the_results": {"doubts": ["Its saddle is very loose, or another motion's.", "On its path the molecule comes near its periodic image, so the values include that contact."]}}, "other_reactions": [{"equation": "N–H* + Ru(EtCp)(dmpd) → N–Ru(dmpd)* + EtCpH", "doubts": ["Some of these results are doubtful; see the notes after them."], "r²SCAN+rVV10": {"the_same_with_the_product_settled_to_a_lower_form_which_the_rates_do_not_use_eV": 1.32}, "notes_on_the_results": {"doubts": ["On its path the molecule comes near its periodic image, so the values include that contact."]}}]}}, "inhibitor_on_the_clean_surfaces": {"TiN(100)": {"cell": "1.16 nm², 104 atoms before the gas, 3×3 k-points and 540 eV", "whole_molecule": {"held_by": "1 bond between its O and the face's Ti and 1 bond between its C and the face's Ti", "shortest_distances_Å": {"its O to the face's Ti": 1.83, "its C to the face's Ti": 2.26}, "its_most_stretched_bond": "C–O, by 19%", "bader_charge_of_the_bound_molecule_e": -1.01, "binding_energy_eV": {"r²SCAN+rVV10": -1.59, "rev-vdW-DF2": -1.19, "optB88-vdW": -1.39, "spread": "0.40 eV (25%)"}, "vibrations": "calculated", "desorption": {"log10_prefactor_per_second_at_250_C": 18.6, "log10_rate_constant_per_second": {"r²SCAN+rVV10": [0.4, 3.9, 6.2], "rev-vdW-DF2": [5.1, 7.7, 9.4], "optB88-vdW": [2.8, 5.8, 7.9], "spread": [4.7, 3.8, 3.2]}}}, "fastest_reaction_by_r²SCAN+rVV10_at_250_C": {"equation": "butanal → C₄H₇O* + H*, by C–H scission, on the face's metal atoms", "doubts": ["Some of these results are doubtful; see the notes after them."], "sort": "scission of one of its C–H bonds on the face's metal atoms", "lengths_at_its_top_Å": {"C–H, parting": 1.64}, "bader_charge_of_the_gas's_atoms_at_its_end_e": -1.18, "vibrations": "calculated", "log10_prefactor_per_second_at_250_C": 13.5, "notes_on_the_results": {"doubts": ["By r²SCAN+rVV10 at 250 °C its H could return within a second, so its rate holds only if that H is carried off."]}}, "other_reactions": [{"equation": "butanal → C₄H₈O*, with new covalent bonds", "notes_on_the_results": {"doubts": ["At 250 °C its product mostly falls back."]}}, {"equation": "butanal → C₄H₇O* + H*, by C–H scission, with the H going to the face's N", "notes_on_the_results": {"doubts": ["At 250 °C its product mostly falls back."]}}]}, "Si₃N₄": {"cell": "1.16 nm², 105 atoms before the gas, 1×1 k-points and 540 eV", "whole_molecule": {"held_by": "1 hydrogen bond between its O and the face's H", "shortest_distances_Å": {"its O to the face's H": 2.05}, "bader_charge_of_the_bound_molecule_e": -0.04, "binding_energy_eV": {"r²SCAN+rVV10": -0.71, "rev-vdW-DF2": -0.63, "optB88-vdW": -0.8, "HSE06-D3(BJ)": -0.74, "ωB97M-V": -0.75, "spread": "0.17 eV (24%)"}, "vibrations": "calculated", "desorption": {"log10_prefactor_per_second_at_250_C": 17.0, "log10_rate_constant_per_second": {"r²SCAN+rVV10": [9.8, 11.2, 12.1], "rev-vdW-DF2": [10.9, 12.0, 12.8], "optB88-vdW": [8.8, 10.4, 11.4], "HSE06-D3(BJ)": [9.5, 11.0, 11.9], "ωB97M-V": [9.4, 10.9, 11.8], "spread": [2.1, 1.6, 1.4]}}}, "fastest_reaction_by_r²SCAN+rVV10_at_250_C": {"equation": "butanal → C₄H₈O*, with new covalent bonds", "sort": "a reaction in which the face's Si–N bond parts", "lengths_at_its_top_Å": {"Si–N, parting": 1.89, "O–Si, forming": 2.53, "C–N, forming": 1.55}, "bader_charge_of_the_gas's_atoms_at_its_end_e": -0.49, "vibrations": "calculated", "log10_prefactor_per_second_at_250_C": 11.2}, "other_reactions": [{"equation": "N–H* + butanal → N–(butanal·H)* (one of its paths)", "doubts": ["Some of these results are doubtful; see the notes after them."], "notes_on_the_results": {"doubts": ["At 250 °C its product mostly falls back.", "A neighbouring proton served, and at the path's end its group hasn't got the reacting group's own in return.", "Its reaction energy is that of a lower form of the product, to which no way was calculated."]}}, {"equation": "N–H* + butanal → N–(butanal·H)* (one of its paths)", "doubts": ["Some of these results are doubtful; see the notes after them."], "notes_on_the_results": {"doubts": ["Its reaction energy is that of a lower form of the product, to which no way was calculated."]}}, {"equation": "NH₂* + butanal → N=C₄H₈* + H₂O"}]}}, "inhibitor_layers": {"TiN(100)": {"form": "a layer of C₄H₇O from butanal, held by O–Ti bonds (butanal → C₄H₇O* + ½ H₂)", "molecules_in_the_cell": 10, "molecules_per_nm2": 5.6, "bonds_to_the_face": {"O–Ti": {"for_each_molecule": 1.0, "mean_Å": 1.87}, "C–Ti": {"for_each_molecule": 0.2, "mean_Å": 2.59}}, "share_of_the_face_hidden_from_above": 0.99, "widest_opening_from_above_Å": 0.6, "widest_opening_with_one_missing_Å": 0.5, "energy_of_adding_the_first_eV": {"r²SCAN+rVV10": -1.5, "rev-vdW-DF2": -1.24, "optB88-vdW": -1.39, "spread": "0.26 eV (17%)"}, "loss_by_H₂": {"equation": "C₄H₇O* + H₂ → butanal + H*", "doubts": ["Some of these results are doubtful; see the notes after them."], "note": "In r²SCAN+rVV10 its top is crossed far faster than this, and the rate is set by the escape of what leaves.", "reaction_energy_with_the_by_product_adsorbed_eV": {"rev-vdW-DF2": 0.58, "optB88-vdW": 0.53}, "reaction_energy_with_the_by_product_in_the_gas_eV": {"r²SCAN+rVV10": 1.76, "rev-vdW-DF2": 1.54, "optB88-vdW": 1.75, "spread": "0.22 eV (12%)"}, "vibrations": "calculated", "log10_rate_per_molecule_per_second": {"r²SCAN+rVV10": [-11.5, -4.7], "rev-vdW-DF2": [-8.9, -5.3, -3.1], "optB88-vdW": [-11.4, -7.3, -4.7]}, "notes_on_the_results": {"doubts": ["The layer is crowded, in that its weakest molecule gains 0.4 eV less than a lone one in r²SCAN+rVV10. Any one molecule's loss can relieve that, so a fast loss may only thin the layer."]}}}, "Si₃N₄": {"doubts": ["Some of these results are doubtful; see the notes after them."], "height_Å": 5.4, "bonds_to_the_face": {"C–N": {"mean_Å": 1.43}, "O–Si": {"mean_Å": 1.67}}, "face's_protons_left_in_the_cell": {"N–H": 15}, "energy_of_adding_the_first_eV": {"r²SCAN+rVV10": -1.64, "rev-vdW-DF2": -1.47, "optB88-vdW": -1.55, "HSE06-D3(BJ)": -1.67, "ωB97M-V": -1.63, "spread": "0.20 eV (12%)"}, "notes_on_the_results": {"doubts": ["By r²SCAN+rVV10 this form wouldn't be taken up in 100 s at 100 Pa and then stay for a second, between 100 and 300 °C, so the layer may not form.", "The layer that we call full hides 18% of the face, not counting the face's own groups, and has an opening 9.6 Å wide. One more molecule can be added, and only our criterion on its energy stops the layer there."]}}}, "precursor_on_a_full_layer": {"TiN(100)": {"cell": "1.78 nm², with 280 atoms in the slab and its layer, 2×2 k-points and a cutoff of 540 eV", "not_searched": ["The clean face's reaction Ru(EtCp)(dmpd) → C₁₄H₁₉Ru* + H*, by C–H scission, on the face's metal atoms wasn't searched here.", "The clean face's reaction Ru(EtCp)(dmpd) → C₁₄H₁₉Ru* + H*, by C–H scission, with the H going to the face's N wasn't searched here."], "whole_molecule": {"held_by": "no bond or hydrogen bond, going by distances", "shortest_distances_Å": {"its H to an inhibitor's H": 2.16}, "height_of_its_Ru_above_the_undisturbed_layer's_highest_heavy_atom_Å": 1.8, "bader_charge_of_the_bound_molecule_e": 0.0, "binding_energy_eV": {"r²SCAN+rVV10": -0.57, "optB88-vdW": -0.85}, "vibrations": "estimated", "desorption": {"log10_rate_constant_per_second": {"r²SCAN+rVV10": ["at once", "at once", "at once"], "rev-vdW-DF2": ["at once", "at once", "at once"], "optB88-vdW": [10.1, 11.8, 12.9]}}}}, "Si₃N₄": {"note": "These take the layer as given, though r²SCAN+rVV10 doesn't show it to stay at 150 or 250 or 350 °C.", "cell": "1.16 nm², with 118 atoms in the slab and its layer, 1×1 k-points and a cutoff of 540 eV", "not_searched": ["The clean face's reaction N–H* + Ru(EtCp)(dmpd) → N–Ru(dmpd)* + EtCpH wasn't searched here."], "whole_molecule": {"held_by": "no bond or hydrogen bond, going by distances", "shortest_distances_Å": {"its C to the face's H": 2.4}, "height_of_its_Ru_above_the_undisturbed_layer's_highest_heavy_atom_Å": -1.9, "bader_charge_of_the_bound_molecule_e": 0.01, "binding_energy_eV": {"r²SCAN+rVV10": -1.0, "rev-vdW-DF2": -0.86, "optB88-vdW": -1.21, "HSE06-D3(BJ)": -1.13, "spread": "0.35 eV (35%)"}, "vibrations": "estimated", "desorption": {"log10_prefactor_per_second_at_250_C": 18.9, "log10_rate_constant_per_second": {"r²SCAN+rVV10": [8.4, 10.4, 11.7], "rev-vdW-DF2": [10.0, 11.7, 12.8], "optB88-vdW": [5.8, 8.3, 10.0], "HSE06-D3(BJ)": [6.8, 9.1, 10.7], "spread": [4.2, 3.4, 2.8]}}}}}, "precursor_on_a_layer_with_one_molecule_missing": {"TiN(100)": {"cell": "1.78 nm², with 268 atoms in the slab and its layer, 2×2 k-points and a cutoff of 540 eV", "not_searched": ["The clean face's reaction Ru(EtCp)(dmpd) → C₁₄H₁₉Ru* + H*, by C–H scission, on the face's metal atoms wasn't searched here.", "The clean face's reaction Ru(EtCp)(dmpd) → C₁₄H₁₉Ru* + H*, by C–H scission, with the H going to the face's N wasn't searched here."], "whole_molecule": {"held_by": "no bond or hydrogen bond, going by distances", "shortest_distances_Å": {"its H to an inhibitor's H": 2.15}, "height_of_its_Ru_above_the_undisturbed_layer's_highest_heavy_atom_Å": 1.0, "bader_charge_of_the_bound_molecule_e": 0.02, "binding_energy_eV": {"r²SCAN+rVV10": -0.8, "rev-vdW-DF2": -0.58, "optB88-vdW": -0.94, "spread": "0.36 eV (45%)"}, "vibrations": "estimated", "desorption": {"log10_prefactor_per_second_at_250_C": 18.9, "log10_rate_constant_per_second": {"r²SCAN+rVV10": [10.7, 12.3, "at once"], "rev-vdW-DF2": ["at once", "at once", "at once"], "optB88-vdW": [9.1, 11.0, 12.2]}}}}, "Si₃N₄": "The cell holds one molecule, so this is the clean surface."}, "comparison": {"about": "These are calculated steps on ideal slabs, and no forecast of whether or where a film grows, even where the methods agree. A rule that we built on such steps called 22 of 50 published cases of selective deposition rightly (44%), where always saying “no selectivity” gets 25. What follows comes from the same states as the rates above. The precursor's uptake is how often an empty site gains it for at least a second. Where the bound molecule stays that long, every collision is assumed to count, less any that a calculated saddle before that state turns back. Otherwise it's the collisions times the chance of its likeliest reaction that leaves its central atom there. It has a range where a product can fall back or carry that atom off, or where the whole molecule, if it ignored its neighbours, would fill most sites but leaves within a second, as the further step that uses that state up takes a second or no time. Where r²SCAN+rVV10 has a by-product leave within that second, its calculated exit is the further step, and gives no range. By our own criterion the inhibitor stays where a lone molecule takes the layer's form within 100 s at 100 Pa, and then can't return to the gas within a second. A form that loses an H to a metal, or an acidic one to a bare metallic nitride's N or a metal's adsorbed O (whose hop to the metal is assumed), stays instead unless it's over 0.2 eV uphill in free energy, with that H adsorbed or gone as H₂ at 0.1 Pa, and always where we lack the H's energy. The layer is then taken to be complete, unless heat removes one of its molecules, or takes one over the top of a scission on a metal (other than a β hydrogen's), within a second, which may only thin it, and the precursor then has no rate. Nor has it where a form that wouldn't last crosses such a top, or loses one of two fragments other than H, sooner than it returns to the gas. Otherwise, where no form stays the surface is taken to be clean, though a few molecules may still break there, and where only another form does, whose layer wasn't calculated, the precursor has no rate. A layer is full by our own cut-off on what a further molecule gains, and a missing molecule's site is as it was before the inhibitor came. Further bonds, cross-links and reactions of a molecule's leftover ligands are left out, and only a few sorts of loss were searched. A form that has given off a by-product is assumed not to return, though on a hydroxylated oxide it might, by taking a neighbouring OH's proton.", "the_inhibitor's_fate": {"TiN(100)": {"note": "These leave out its decomposition, which has no calculated rate.", "r²SCAN+rVV10": ["stays unless it decomposes", "stays unless it decomposes", "stays unless it decomposes"], "rev-vdW-DF2": ["stays unless it decomposes", "stays unless it decomposes", "stays unless it decomposes"], "optB88-vdW": ["stays unless it decomposes", "stays unless it decomposes", "stays unless it decomposes"]}, "Si₃N₄": {"note": "These leave out its decomposition, which has no calculated rate.", "r²SCAN+rVV10": ["reacts too slowly to stay", "reacts too slowly to stay", "reacts too slowly to stay"], "rev-vdW-DF2": ["reacts too slowly to stay", "reacts too slowly to stay", "doesn't stay"], "optB88-vdW": ["reacts too slowly to stay", "reacts too slowly to stay", "doesn't stay"], "HSE06-D3(BJ)": ["reacts too slowly to stay", "reacts too slowly to stay", "stays"], "ωB97M-V": ["reacts too slowly to stay", "reacts too slowly to stay", "reacts too slowly to stay"]}}, "log10_of_the_precursor's_uptake_on_TiN(100)_over_that_on_Si₃N₄": {"without the inhibitor": {"r²SCAN+rVV10": ["4.3 to 6.9", "2.3 to 4.5", "1.5 to 3.3"], "rev-vdW-DF2": ["0.5 to 3.8", "0.0 to 2.6", "-0.3 to 2.1"], "optB88-vdW": [2.3, 0.8, 0.0], "spread": [4.6, 3.7, 3.3]}}, "at_250_C": {"the inhibitor": "By r²SCAN+rVV10, on TiN(100) the inhibitor stays unless it decomposes, and on Si₃N₄ it reacts too slowly to stay. On TiN(100) the layer's form lasts only if the H that it loses is carried off. On TiN(100) no rate is given for the layer's loss by heat. On Si₃N₄ the inhibitor would react in about 10^2.4 s, so a longer dose or a slightly lower barrier would leave some of it.", "without the inhibitor": "By r²SCAN+rVV10, on TiN(100) the precursor is taken up by reacting (Ru(EtCp)(dmpd) → Ru(EtCp)* + dmpd*), at about 10^-3 s⁻¹, or at about 10^0 s⁻¹ if the product of another path (Ru(EtCp)(dmpd) → C₁₄H₁₉Ru* + H*, by C–H scission, with the H going to the face's N), which can fall back, is used up at once. On TiN(100) part of that reaction's way has no calculated top, so the rate may be too high. On Si₃N₄ the precursor is taken up by reacting (N–H* + Ru(EtCp)(dmpd) → N–Ru(EtCp)* + Hdmpd), at about 10^-5 s⁻¹. On Si₃N₄ part of that reaction's way has no calculated top, so the rate may be too high. On Si₃N₄ that reaction may have an easier way than the one that is given, so the rate may be too low. Its calculated uptake is at least tenfold faster on TiN(100) by r²SCAN+rVV10, but left undecided between the two by rev-vdW-DF2, but within tenfold on the two by optB88-vdW."}}, "run_times": {"about": "Measured hours of all the calculations that this pair draws on, most of which other records share. A card is a GPU.", "programs": ["dft", "dft", "PET-MAD-S 1.6.0", "simple-dftd3 1.7"], "r²SCAN+rVV10": {"core_hours": 2294.94, "card_hours": 1.51}, "rev-vdW-DF2": {"core_hours": 241.78}, "optB88-vdW": {"core_hours": 262.71}, "HSE06-D3(BJ)": {"core_hours": 7.6, "card_hours": 0.16}, "ωB97M-V": {"core_hours": 20.54, "card_hours": 0.29}, "searches, and other runs": {"core_hours": 1127.13, "card_hours": 0.32}}}